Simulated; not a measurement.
{"defect": "one of the stack's own Si–Si bonds", "passivant": "H", "place": "1.5 Å into the Si₀.₇₅Ge₀.₂₅ from interface 1, strained Si₀.₇₅Ge₀.₂₅(001) under SiO₂", "stack": "SiO₂ on strained Si₀.₇₅Ge₀.₂₅(001)", "series": ["the passivants of one bond (at Si90–Si98, one of the stack's own Si–Si bonds) in a stack of SiO₂ on strained Si₀.₇₅Ge₀.₂₅(001), by the passivant"], "model": "The clean cell has 208 atoms and is 10.9 × 10.9 Å in the plane. It repeats 18 Å of Si₀.₇₅Ge₀.₂₅ and 12 Å of amorphous SiO₂, with no vacuum. In the plane the Si₀.₇₅Ge₀.₂₅ has r²SCAN's lattice constant of Si (a = 5.444 Å). The alloy is ordered, but its atoms that bond to the film's anions are all Si, and so are those that bear H. Its band edges are those of a 16-atom cell of another order, which in r²SCAN lay within 0.06 eV (about 10% of the gap) of the mean of six random 64-atom ones. The film is one small, fully bonded network of about 2.2 g/cm³, which stands in for the glass. The channel's atoms with one, two and three bonds to O number 2, 5 and 2 at interface 1, and 2, 5 and 0 at interface 2. The cell has the bonds of a model of SiO₂ on Si(001). That is one of 48 networks that were annealed by switching bonds under a model of springs, with six H atoms on chosen sorts of site. The learned potential PET-MAD relaxed the lowest, and r²SCAN chose among eight for a low energy, a clean gap, a small field in the channel and a usual density. The cell was aged until 47 anneals and pushes with PET-MAD proposed nothing that r²SCAN put 0.01 eV lower. r²SCAN then relaxed its atoms and its period. A real interface has many local structures, and this is only one. The disorder of so small a cell leaves a built-in field of about 0.5 V/nm in the film, in HSE06, which shifts its levels with depth. The alloy's order has two planes of pure Si and two of half Ge in turn, which a trend with depth will follow. The three planes beside interface 2 have no Ge.", "method": "Plane-wave PAW DFT in our DFT code, with waves that fade out about a cutoff of 510 eV and end at 561, the one k-point (¼, ¼, ¼) and 0.01 eV of Gaussian smearing. The meta-GGA r²SCAN and the screened hybrid HSE06 each relaxed all the atoms, at a fixed lattice. The learned potential PET-MAD, which knows no charge, relaxed 44 starts of the bare defect and 50 with the passivant, and proposed their forms. Rough neutral single points, and then the relaxed states' orbitals, suggested which charges could be stable with the Fermi level between about -1.6 and 2.5 eV on HSE06's scale below. No charge past ±4 was tried, nor past ±2 in a cell that differs from the clean one only by an O atom or an added H. r²SCAN relaxed the likeliest forms, and any that were built by rule, with the charge +2, +1 or 0 when bare and +1, 0 or −1 with the passivant. In each charge that the bare defect or the passivated one held, it also relaxed any new form among the lowest two that another learned potential found from those forms and 32 or more distortions. For the bare and the passivated defect that search had two rounds, whose starts and forms are counted together, repeats included. The second had more and other distortions, and handed up to twice as many forms to r²SCAN. HSE06 relaxed the lowest of them, and further starts. Each charge's lowest state was then solved again with a free spin and a search for lower electronic states. A charge counts only if it stays at the defect, and its periodic images are removed by this study's own solution of Komsa and Pasquarello's model for layered dielectrics. The single points are only of the charges that HSE06 holds. So small a cell can't show a shallow level. A layer's band edges are calculated apart, in the same functional on a k-mesh, and lined up by the potential at its inner atoms. They are the bulk material's, and lack a thin layer's confinement, though a monolayer's are those of the lone sheet. A crystal's have r²SCAN's shift from spin–orbit coupling, which nothing else has, and a glass's lie in the tails of its bands. No energy has vibrations or temperature.", "known_errors": "Against 10 measured activation energies of H₂'s reaction with dangling bonds and of the H's loss, with zero-point terms, HSE06 was 0.35 eV off on average (16% of their size). That missed our marks, but beat predicting no change between like cases. The others' mean misses were: HISS 0.36 eV (17%), r²SCAN 0.39 eV (18%). At the Si and Ge of a channel, its barriers counted from H₂ in the gas were on average 0.33 eV too low (21%), and its energies to free an H atom 0.48 eV too high (18%). Some of the measured barriers count from H₂ dissolved in the oxide, which could move that first error by 0.1 eV (6%) either way. Those are all in Si, SiGe, SiC or SiO₂, and no other material's, passivant's or step's energy was checked. r²SCAN's anharmonic X–H stretches were on average 2.6% from 12 measured ones, some of them on free surfaces. That failed our check, as it did no better between like cases than predicting no change. Against 10 measured levels of dangling bonds at Si and SiC under SiO₂, HSE06 was 0.58 eV off on average (28% of the gap). That failed our check, as it did no better between like cases than predicting no change. On Si its +1/0 levels were on average 0.31 eV too low (28%), and its 0/−1 levels 0.13 eV too high (12%). On SiC those of a C adatom over a second-layer C, which may not be the measured centre, were 2.01 eV too high (62%). Against 46 measured levels of main-group defects in bulk crystals, placed in the middle of such stacks' channels, HSE06 gave a value for 43, and was 0.13 eV off on average (7% of the gap). That missed our marks, but beat predicting no change between like cases. Against 24 measured levels of transition metals placed likewise, HSE06 was 0.18 eV off on average (13% of the gap). That passed our check. Against 9 measured levels in insulators, which are less surely assigned, HSE06 gave a value for 7, and was 0.54 eV off on average (8% of the insulator's calculated gap), mostly too low. That missed our marks, but beat predicting no change between like cases. Against 36 measured valence offsets at insulators, HSE06 was 0.73 eV off on average (36% of their size), mostly too low. That missed our marks, but beat predicting no change between like cases. HSE06's isotropic hyperfine couplings were a median of 22% from 9 measured ones. That missed our marks, but beat predicting no change between like cases. A 4×4 k-mesh moved r²SCAN's formation energies of seven defects by up to 0.03 eV (about 1%) in a stack on Si that is 12 Å wide, and a Si vacancy's by 0.18 eV (about 5%) in one of 11 Å. The search for forms had one round unless the method says two, and it can miss a lower one, above all in a glass. After one round, a harder search put some charge over 0.1 eV lower in r²SCAN in 18 of 70 random defects, by 0.55 eV on average (19% of those formation energies) and up to 1.3. After two, a third round did so in 8 of 50 others, by 0.47 eV on average (23% of those formation energies) and up to 1.0. A state with fewer than two unpaired electrons had our DFT code's light search for lower electronic states, and its standard one lowered none of 180 such states. In 139 defects, VASP's r²SCAN levels on the same structures differed by 0.02 eV on average (0.8% of the first layer's HSE06 gap). In 73 cases drawn at random, a wider search from another seed found a passivated form over 0.1 eV lower in r²SCAN for 21, by up to 3.44 eV (74% of its binding energy). In 69 cases, VASP's r²SCAN binding energy on the same structures differed by 0.03 eV on average (0.5%).", "notes": ["In HSE06's charge +1 the passivant has left the defect's own atoms, and bonds to Ge103.", "In HSE06's charge 0 the passivant has left the defect's own atoms, and bonds to Ge103.", "In HSE06's charge −1 the passivant has left the defect's own atoms, and bonds to Ge103.", "In HSE06's charge +1, 0 and −1 the named bond is still whole, and another has broken.", "The lone interstitial: In HSE06's charge +1 it brings the new bonds Si55–H209 and Ge61–H209. In HSE06's charge −1 it brings the new bond Si64–H209.", "Bare: At a level outside the gap of Si₀.₇₅Ge₀.₂₅, one of the two charges would in time give its carrier to those bands. It stays at the defect here, since this thin cell's gap is wider or its own atoms hold it."], "conventions": "Edges, levels and orbitals count from each functional's own valence edge of Si₀.₇₅Ge₀.₂₅, where that layer comes nearest to the bare defect, though a lone interstitial inside that layer counts from the edge at its own place. A built-in field makes that edge vary with depth, which moves any energy that changes the charge. A binding energy is what it takes to remove the passivant, and a reaction energy is negative where passivation gives energy off. An energy at an edge or at mid-gap has the Fermi level there in Si₀.₇₅Ge₀.₂₅, and each defect in its lowest held charge. Atoms keep their numbers in the clean stack, added ones follow those, and z runs across the layers. Each near atom is at its periodic image nearest the defect, so a bond may cross the cell's edge. An IAO charge is an atom's charge in our DFT code's intrinsic atomic orbitals.", "band_edges_eV": {"HSE06": {"Si₀.₇₅Ge₀.₂₅": {"valence": 0.0, "conduction": 0.91}, "amorphous SiO₂": {"valence": -3.74, "conduction": 3.73}}, "HISS": {"Si₀.₇₅Ge₀.₂₅": {"valence": 0.0, "conduction": 1.17}, "amorphous SiO₂": {"valence": -4.26, "conduction": 4.28}}, "TASK": {"Si₀.₇₅Ge₀.₂₅": {"valence": 0.0, "conduction": 0.84}, "amorphous SiO₂": {"valence": -3.57, "conduction": 4.93}}, "r²SCAN": {"Si₀.₇₅Ge₀.₂₅": {"valence": 0.0, "conduction": 0.57}, "amorphous SiO₂": {"valence": -3.14, "conduction": 3.22}}, "G₀W₀ from HSE06, in the bulk crystal, on HSE06's scale, with no like correction to the defect's levels": {"known_error": "G₀W₀'s edges aren't shown to be better than the hybrids'. It has no vertex terms or vibrations, its gap of Si is 1.41 eV, or 26% over the 1.12 measured at room temperature, and a start from r²SCAN made seven crystals' gaps 6 to 15% narrower.", "Si₀.₇₅Ge₀.₂₅": {"valence": -0.55, "conduction": 0.63}}}, "binding_energy_eV": {"against a free H atom": {"with both in charge 0": {"HSE06": 1.98, "HISS": 2.0, "r²SCAN": 2.13}, "at the valence edge": {"HSE06": 2.03, "HISS": 2.17, "r²SCAN": 2.13}, "at mid-gap": {"HSE06": 1.98, "HISS": 2.0, "r²SCAN": 2.13}, "at the conduction edge": {"HSE06": 2.12, "HISS": 2.1, "r²SCAN": 2.2}}, "against interstitial H, as found at one place 8.3 Å into the Si₀.₇₅Ge₀.₂₅": {"at the valence edge, where HSE06 gives that the charge +1": {"HSE06": 0.87, "r²SCAN": 1.08}, "at mid-gap, where HSE06 gives that the charge −1": {"HSE06": 1.28, "r²SCAN": 1.29}, "at the conduction edge, where HSE06 gives that the charge −1": {"HSE06": 0.96, "r²SCAN": 1.08}}}, "reaction_energy_at_mid-gap_eV": {"exchanging atoms with H₂ molecules": {"HSE06": 0.28, "HISS": 0.27, "r²SCAN": 0.2}}, "effect on the gap of Si₀.₇₅Ge₀.₂₅": {"bare, it is neutral across the gap; with the passivant, it has a deep level in the gap": ["HSE06", "HISS", "TASK", "r²SCAN"]}, "lowest_held_charges_as_the_Fermi_level_rises_through_that_gap": {"bare": {"HSE06": ["0"], "HISS": ["0"], "TASK": ["0"], "r²SCAN": ["0"]}, "passivated": {"HSE06": ["+1", "0", "−1"], "HISS": ["+1", "0", "−1"], "TASK": ["0", "−1"], "r²SCAN": ["0", "−1"]}}, "charge_transition_levels_eV": {"bare": {"+2/0": {"HSE06": -0.84, "HISS": -0.78, "TASK": -1.26, "r²SCAN": -1.05}}, "passivated": {"+1/0": {"HSE06": 0.05, "HISS": 0.17, "TASK": -0.25, "r²SCAN": -0.21}, "0/−1": {"HSE06": 0.78, "HISS": 1.07, "TASK": 0.6, "r²SCAN": 0.5}}}, "agreement_of_the_functionals": {"spread_of_the_binding_energy_at_mid-gap": "0.15 eV, or 8% of HSE06's binding energy", "all_give_the_reaction_with_the_elements_one_sign": true}, "bare_at_mid-gap_in_HSE06": [{"charge": "0", "net_spin_moment_mu_B": 0, "atoms": [{"atom": "Si90", "bonds_angstrom": {"O108": 1.689, "Si98": 2.312, "Si82": 2.382, "Si81": 2.382}, "bond_angles_degrees": [85.7, 102.8, 108.2, 114.0, 119.4, 125.8], "iao_charge": 0.47, "iao_charge_in_the_clean_stack": 0.47}, {"atom": "Si98", "bonds_angstrom": {"O203": 1.627, "O208": 1.648, "Ge95": 2.299, "Si90": 2.312}, "bond_angles_degrees": [103.3, 105.2, 109.0, 111.6, 111.7, 116.0], "iao_charge": 1.08, "iao_charge_in_the_clean_stack": 1.08}], "distances_across_the_defect_angstrom": {"Si90–Si98": 2.31}, "largest_move_of_a_host_atom_angstrom": {"within 5 Å": 0.0, "beyond": 0.01}, "included_correction_for_periodic_images_eV": 0.0}], "passivated_in_HSE06": [{"charge": "+1", "net_spin_moment_mu_B": 0, "atoms": [{"atom": "H209", "bonds_angstrom": {"Ge103": 1.61}, "iao_charge": -0.09}, {"atom": "Si90", "bonds_angstrom": {"Si98": 2.298, "Si82": 2.335, "Si81": 2.349, "Ge95": 2.457}, "bond_angles_degrees": [89.0, 103.6, 104.8, 110.5, 112.3, 130.1], "iao_charge": -0.11, "iao_charge_in_the_clean_stack": 0.47}, {"atom": "Si98", "bonds_angstrom": {"O203": 1.625, "O208": 1.633, "O108": 1.634, "Si90": 2.298}, "bond_angles_degrees": [105.7, 106.6, 107.5, 108.9, 110.3, 117.4], "iao_charge": 1.49, "iao_charge_in_the_clean_stack": 1.08}, {"atom": "O108", "bonds_angstrom": {"Si98": 1.634, "Si97": 1.643}, "bond_angles_degrees": [132.1], "iao_charge": -0.89, "iao_charge_in_the_clean_stack": -0.89}, {"atom": "Ge95", "bonds_angstrom": {"Si85": 2.352, "Si84": 2.357, "Si90": 2.457}, "bond_angles_degrees": [107.0, 109.4, 123.9], "iao_charge": 0.18, "iao_charge_in_the_clean_stack": -0.18}, {"atom": "Ge103", "bonds_angstrom": {"H209": 1.61, "Si105": 2.389, "Si125": 2.419, "Si96": 2.445}, "bond_angles_degrees": [101.5, 103.6, 103.7, 105.8, 118.3, 121.3], "iao_charge": -0.12, "iao_charge_in_the_clean_stack": -0.24}], "distances_across_the_defect_angstrom": {"Si90–Si98": 2.3}, "new_bonds_angstrom": {"Si90–Ge95": 2.46, "Si98–O108": 1.63, "Ge103–H209": 1.61}, "broken_bonds_angstrom": {"Si90–O108": 3.19, "Ge95–Si98": 3.34, "Ge95–Ge103": 3.72}, "largest_move_of_a_host_atom_angstrom": {"within 5 Å": 1.34, "beyond": 0.22}, "localised_orbitals": [{"eV": 0.16, "spin": "both", "filling": 0.0, "share_on_the_near_atoms": 0.67, "largest_shares": {"Ge95": 0.31, "H209": 0.08, "Ge103": 0.06}}], "included_correction_for_periodic_images_eV": 0.04}, {"charge": "0", "net_spin_moment_mu_B": 1, "atoms": [{"atom": "H209", "bonds_angstrom": {"Ge103": 1.578}, "iao_charge": -0.06}, {"atom": "Si90", "bonds_angstrom": {"Si98": 2.302, "Si82": 2.333, "Si81": 2.347, "Ge95": 2.427}, "bond_angles_degrees": [85.7, 106.3, 108.0, 109.8, 112.3, 129.3], "iao_charge": -0.12, "iao_charge_in_the_clean_stack": 0.47}, {"atom": "Si98", "bonds_angstrom": {"O203": 1.628, "O208": 1.638, "O108": 1.641, "Si90": 2.302}, "bond_angles_degrees": [105.7, 107.1, 108.8, 108.9, 111.2, 114.8], "iao_charge": 1.47, "iao_charge_in_the_clean_stack": 1.08}, {"atom": "Ge95", "bonds_angstrom": {"Si85": 2.353, "Si84": 2.354, "Si90": 2.427}, "bond_angles_degrees": [104.5, 106.7, 118.1], "iao_charge": -0.08, "iao_charge_in_the_clean_stack": -0.18}, {"atom": "O108", "bonds_angstrom": {"Si97": 1.638, "Si98": 1.641}, "bond_angles_degrees": [131.3], "iao_charge": -0.9, "iao_charge_in_the_clean_stack": -0.89}, {"atom": "Ge103", "bonds_angstrom": {"H209": 1.578, "Si105": 2.361, "Si125": 2.397, "Si96": 2.436}, "bond_angles_degrees": [98.9, 101.8, 104.9, 106.2, 119.1, 122.0], "iao_charge": -0.18, "iao_charge_in_the_clean_stack": -0.24}], "distances_across_the_defect_angstrom": {"Si90–Si98": 2.3}, "new_bonds_angstrom": {"Si90–Ge95": 2.43, "Si98–O108": 1.64, "Ge103–H209": 1.58}, "broken_bonds_angstrom": {"Si90–O108": 3.23, "Ge95–Si98": 3.22, "Ge95–Ge103": 3.71}, "largest_move_of_a_host_atom_angstrom": {"within 5 Å": 1.33, "beyond": 0.23}, "hirshfeld_spins": {"Ge95": 0.41, "Ge103": 0.08}, "hyperfine_couplings_MHz": [{"atom": "Ge95", "isotope": "Ge-73", "isotropic": -131.8, "principal_values": [-179.9, -108.1, -107.4]}, {"atom": "Si90", "isotope": "Si-29", "isotropic": -59.6, "principal_values": [-64.0, -58.1, -56.6]}, {"atom": "H209", "isotope": "H-1", "isotropic": -31.9, "principal_values": [-43.1, -42.7, -10.0]}, {"atom": "Ge103", "isotope": "Ge-73", "isotropic": -25.9, "principal_values": [-36.7, -20.5, -20.5]}], "localised_orbitals": [{"eV": -0.09, "spin": "up", "filling": 1.0, "share_on_the_near_atoms": 0.67, "largest_shares": {"Ge95": 0.31, "H209": 0.09, "Ge103": 0.06, "Si85": 0.05}}], "included_correction_for_periodic_images_eV": 0.0, "near_atoms_angstrom": {"Si98": [-0.95, -0.64, 0.95], "Ge95": [0.97, 0.53, -1.35], "O203": [0.5, -0.67, 1.68], "Si90": [-0.78, -1.15, -1.28], "O208": [-1.46, 0.92, 1.05], "H209": [1.74, 1.78, 0.33], "O108": [-2.09, -1.61, 1.64], "Si123": [1.91, -1.06, 2.4], "Si99": [-2.48, 2.05, 0.46], "Si84": [-0.03, 2.38, -2.42], "Si81": [-2.64, -0.3, -2.44], "Si85": [2.83, -0.47, -2.38], "Si82": [0.1, -3.05, -2.3], "O152": [3.05, 0.11, 2.43], "Ge103": [2.71, 2.85, 0.97], "Si97": [-3.44, -2.28, 1.02], "Si77": [1.43, -1.77, -3.74], "O200": [0.47, 3.16, 3.11], "O107": [-3.06, -3.36, -0.15], "Si105": [1.11, 4.22, 2.03], "Si125": [3.7, 1.58, 2.75], "Si96": [4.03, 3.76, -0.86]}}, {"charge": "−1", "net_spin_moment_mu_B": 0, "atoms": [{"atom": "H209", "bonds_angstrom": {"Ge103": 1.576}, "iao_charge": -0.03}, {"atom": "Si90", "bonds_angstrom": {"Si98": 2.307, "Si82": 2.331, "Si81": 2.348, "Ge95": 2.441}, "bond_angles_degrees": [81.1, 108.8, 110.4, 111.3, 113.4, 128.2], "iao_charge": -0.14, "iao_charge_in_the_clean_stack": 0.47}, {"atom": "Si98", "bonds_angstrom": {"O203": 1.633, "O208": 1.643, "O108": 1.65, "Si90": 2.307}, "bond_angles_degrees": [106.1, 106.9, 107.5, 110.5, 111.3, 114.1], "iao_charge": 1.44, "iao_charge_in_the_clean_stack": 1.08}, {"atom": "O108", "bonds_angstrom": {"Si97": 1.633, "Si98": 1.65}, "bond_angles_degrees": [131.2], "iao_charge": -0.9, "iao_charge_in_the_clean_stack": -0.89}, {"atom": "Ge95", "bonds_angstrom": {"Si85": 2.371, "Si84": 2.379, "Si90": 2.441}, "bond_angles_degrees": [98.2, 101.2, 108.8], "iao_charge": -0.3, "iao_charge_in_the_clean_stack": -0.18}, {"atom": "Ge103", "bonds_angstrom": {"H209": 1.576, "Si105": 2.336, "Si125": 2.381, "Si96": 2.427}, "bond_angles_degrees": [96.5, 99.6, 106.0, 106.0, 120.5, 122.7], "iao_charge": -0.23, "iao_charge_in_the_clean_stack": -0.24}], "distances_across_the_defect_angstrom": {"Si90–Si98": 2.31}, "new_bonds_angstrom": {"Si90–Ge95": 2.44, "Si98–O108": 1.65, "Ge103–H209": 1.58}, "broken_bonds_angstrom": {"Si90–O108": 3.27, "Ge95–Si98": 3.09, "Ge95–Ge103": 3.61}, "largest_move_of_a_host_atom_angstrom": {"within 5 Å": 1.33, "beyond": 0.24}, "localised_orbitals": [{"eV": 0.59, "spin": "both", "filling": 1.0, "share_on_the_near_atoms": 0.69, "largest_shares": {"Ge95": 0.28, "H209": 0.08, "Si90": 0.06, "Ge103": 0.06}}], "included_correction_for_periodic_images_eV": 0.0}], "hydrogen's_vibrations_in_r²SCAN": {"charge": "0", "stretches_with_only_that_bond's_atoms_moving_per_cm": [{"bond": "Ge103–H209", "length_angstrom": 1.588, "with_H": {"harmonic": 1581}, "with_D": {"harmonic": 1126}}], "harmonic_modes_of_its_H_with_all_other_atoms_held_per_cm": [591, 694, 1572], "their_zero_point_energy_eV": {"H": 0.177, "D": 0.125}}, "higher_forms_with_the_passivant": {"charge +1": {"r²SCAN": [{"eV_higher": 0.27, "net_spin_moment_mu_B": 0, "new_bonds_angstrom": {"Si90–H209": 1.61, "Si98–H209": 1.6}, "broken_bonds_angstrom": {"Si90–Si98": 2.96}}, {"eV_higher": 0.54, "net_spin_moment_mu_B": 0, "new_bonds_angstrom": {"Si81–H209": 1.61, "Si90–H209": 1.63}, "broken_bonds_angstrom": {"Si81–Si90": 3.22}}, {"eV_higher": 0.62, "net_spin_moment_mu_B": 0, "new_bonds_angstrom": {"O108–H209": 0.97}}, {"eV_higher": 0.71, "net_spin_moment_mu_B": 0, "new_bonds_angstrom": {"O208–H209": 0.98}}, {"eV_higher": 0.76, "net_spin_moment_mu_B": 0, "new_bonds_angstrom": {"Ge95–H209": 1.78, "Ge103–H209": 1.64}, "broken_bonds_angstrom": {"Ge95–Ge103": 3.25}}, {"eV_higher": 0.83, "net_spin_moment_mu_B": 0, "new_bonds_angstrom": {"O107–H209": 0.99}}, {"eV_higher": 0.87, "net_spin_moment_mu_B": 0, "new_bonds_angstrom": {"O203–H209": 0.99}}, {"eV_higher": 0.98, "net_spin_moment_mu_B": 0, "new_bonds_angstrom": {"Ge95–H209": 1.61, "Si98–H209": 1.53}, "broken_bonds_angstrom": {"Ge95–Si98": 2.96}}]}, "charge 0": {"r²SCAN": [{"eV_higher": 1.1, "net_spin_moment_mu_B": 1, "new_bonds_angstrom": {"Ge103–H209": 1.55}, "broken_bonds_angstrom": {"Ge95–Ge103": 3.35}}, {"eV_higher": 1.21, "net_spin_moment_mu_B": 1, "new_bonds_angstrom": {"Si90–Ge95": 2.47, "Si98–H209": 1.47}, "broken_bonds_angstrom": {"Si90–Si98": 3.42, "Ge95–Ge103": 4.2}}, {"eV_higher": 1.37, "net_spin_moment_mu_B": 1, "new_bonds_angstrom": {"Si98–H209": 1.47}, "broken_bonds_angstrom": {"Si90–Si98": 3.17}}, {"eV_higher": 1.6, "net_spin_moment_mu_B": 1, "new_bonds_angstrom": {"Si84–H209": 1.67}}]}, "charge −1": {"r²SCAN": [{"eV_higher": 1.21, "net_spin_moment_mu_B": 0, "new_bonds_angstrom": {"Ge103–H209": 1.54}, "broken_bonds_angstrom": {"Ge95–Ge103": 3.28}}, {"eV_higher": 1.3, "net_spin_moment_mu_B": 0, "new_bonds_angstrom": {"Si98–H209": 1.52}}, {"eV_higher": 1.34, "net_spin_moment_mu_B": 0, "new_bonds_angstrom": {"Si84–H209": 1.67}}]}}, "run_times": ["r²SCAN relaxation in our DFT code, 34 runs (208 to 209 atoms): 37 to 507 s each on 16 vCPUs (AMD EPYC, AMD EPYC 9755, AMD EPYC 9R45, Intel Xeon, Intel Xeon 6975P-C, Intel Xeon Platinum 8488C).", "search of the defect's forms with the learned potential PET-MAD, 6 runs (208 to 209 atoms): 221 to 478 s each on 16 vCPUs (AMD EPYC, Intel Xeon).", "r²SCAN single point with a search for lower states in our DFT code, 6 runs (208 to 209 atoms): 89 to 239 s each on 16 vCPUs (AMD EPYC, AMD EPYC 9R45, Intel Xeon, Intel Xeon 6975P-C).", "r²SCAN rough single points on the proposed forms in our DFT code, 14 runs (208 to 209 atoms): 24 to 177 s each on 16 vCPUs (AMD EPYC, AMD EPYC 9755, Intel Xeon, Intel Xeon 6975P-C).", "relaxations with a learned potential, and not DFT, 16 runs (208 to 209 atoms): 6 to 13 s each on one shared H100.", "r²SCAN relaxation in our DFT code, 32 runs (208 to 209 atoms): 11 to 24 s each on one H100.", "HSE06 relaxation in our DFT code, 8 runs (208 to 209 atoms): 219 to 1,357 s each on 16 vCPUs (AMD EPYC, AMD EPYC 9755, AMD EPYC 9R45, Intel Xeon, Intel Xeon 6975P-C).", "HSE06 single point with a search for lower states in our DFT code, 5 runs (208 to 209 atoms): 29 to 34 s each on one H100.", "HSE06 relaxation in our DFT code, 3 runs (208 atoms): 13 to 29 s each on one H200.", "HSE06 single point with a search for lower states in our DFT code (208 atoms): 27 s on one H200.", "HISS single point with a search for lower states in our DFT code, 2 runs (208 atoms): 42 to 58 s each on one H200.", "HISS single point with a search for lower states in our DFT code, 4 runs (208 to 209 atoms): 44 to 75 s each on one H100.", "TASK single point with a search for lower states in our DFT code, 2 runs (208 atoms): 91 to 361 s each on 16 vCPUs (AMD EPYC, Intel Xeon).", "TASK single point with a search for lower states in our DFT code, 4 runs (208 to 209 atoms): 11 to 18 s each on one H100.", "r²SCAN single point with a search for lower states in our DFT code, 6 runs (209 atoms): 10 to 19 s each on one H100.", "HSE06 relaxation in our DFT code, 3 runs (209 atoms): 17 to 26 s each on one H100.", "r²SCAN displacements of hydrogen in our DFT code (209 atoms): 899 s on 16 vCPUs (Intel Xeon 6975P-C).", "HSE06 single point with a search for lower states in our DFT code, 3 runs (209 atoms): 539 to 1,024 s each on 32 vCPUs (AMD EPYC 9755, Intel Xeon)."]}